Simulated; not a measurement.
{"formula": "Sc4TcTl3", "space_group": "P4/mmm", "property": "orbital make-up of the electronic states", "method": {"name": "r²SCAN, with Löwdin's projections of the states", "program": "our DFT code", "known_error": "In our tests on 61 crystals, our DFT code and VASP agreed within 0.05 eV on a centre and 1 point on a share nine times in ten, but another choice of orbitals often changes a share by 10 to 60% of itself, and typically moves a centre by 0.1 eV, or by 0.3 for an early metal's d and 0.7 for a metal's p."}, "notes": ["Our DFT code projects the states on free atoms' orbitals, made orthogonal by Löwdin's method, and our own script averages over energy, so counts and shares are approximate.", "A shell's centre is the mean energy of the middle 80% of its filled states, over all its element's atoms, and its marks are the means around their 10% and 90% points. Its count includes its share of the bonds, so a formally empty shell has one too.", "Energies are from the Fermi level, and states are counted down to −12 eV, or −17 for Sc 3d, Tl 6s and Tl 6p. A shell may have gaps between its marks, so its centre is a mean and needn't be a level. Weight in a distant band can pull a mark far out, and the centre too.", "Densities of states are of both spins, and are converged to about 5%, except beside narrow peaks and in dips. Those at the Fermi level are averaged over about 0.1 eV, so beside a steep edge they take in its tail.", "The rest of the states lies in shells that aren't named, such as most elements' outer s, or in no orbital, as between the atoms. Most metals' empty p shells aren't projected on, so their neighbours' counts and shares take in part of that weight.", "The d shell of Sc is wide enough to take in part of the neighbours' states, so its weight in the filled states and at the Fermi level can be too high.", "These states are calculated without spin–orbit coupling, which would split Tl 6p."], "caution": "The crystal's structure or ground state is in some doubt; see the notes after the results.", "structure": {"cell": {"a": 3.392, "c": 14.887}, "sites": [["Sc", "2g", 0, 0, 0.0982], ["Sc", "2g", 0, 0, 0.3636], ["Tc", "1c", 0.5, 0.5, 0], ["Tl", "1d", 0.5, 0.5, 0.5], ["Tl", "2h", 0.5, 0.5, 0.2288]], "relaxed_in": "r²SCAN", "starting_structure": "a calculated one from the Alexandria database"}, "values": {"filled_shells": {"Sc 3d": {"electrons_per_atom": 1.8, "centre_eV": -1.46, "lower_mark_eV": -4.9, "upper_mark_eV": -0.3}, "Tc 4d": {"electrons_per_atom": 6.4, "centre_eV": -1.38, "lower_mark_eV": -2.5, "upper_mark_eV": -0.5}, "Tl 6s": {"electrons_per_atom": 1.4, "centre_eV": -7.07, "lower_mark_eV": -8.9, "upper_mark_eV": -3.7}, "Tl 6p": {"electrons_per_atom": 2.4, "centre_eV": -2.41, "lower_mark_eV": -6.7, "upper_mark_eV": -0.6}}, "states_at_the_fermi_level_per_eV_per_atom": 0.6, "mean_states_per_eV_per_atom_in_ranges_from_the_fermi_level": {"−1.5 to 0 eV": 0.9, "−0.3 to 0 eV": 0.53, "0 to 0.3 eV": 0.57, "0 to 1.5 eV": 0.67}, "shares_at_the_fermi_level_percent": {"Sc 3d": 65, "Tl 6p": 15, "Tc 4d": 10, "Tl 6s": 2, "the rest": 8}, "states_at_the_fermi_level_per_eV_per_atom_of_its_element": {"Sc 3d": 0.79, "Tc 4d": 0.47, "Tl 6s": 0.03, "Tl 6p": 0.24}}, "ground_state": {"method": "r²SCAN", "program": "our DFT code", "energy_above_hull_meV_per_atom": 0, "magnetic_order": "antiferromagnetic", "kind_of_order_is_decided_in_this_method": false}, "notes_on_the_results": {"notes": ["Within 1.5 eV of the Fermi level the density of states, per eV and atom and averaged over about 0.1 eV, is highest (1.15) at −0.55 eV. It stays above half of that from −2.68 to −0.28 eV, which reaches beyond those 1.5 eV. Within 1.5 eV of the Fermi level it is lowest (0.28) at +0.40 eV.", "The remaining notes are on the crystal's structure and ground state.", "The magnetic order is undecided, since the lowest states are too close to rank with confidence. DFT often gives a metal weak moments that the real one lacks, so this one's may not be real."]}, "run_times": {"this_property": ["Our DFT code, r²SCAN single point with density of states (8 atoms, 363 k-points, 1,805-point k-mesh for the density of states, spin-polarised): 87 s on 16 vCPUs (Intel Xeon)."]}}